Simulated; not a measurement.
{"formula": "Zr2ON2", "space_group": "P1", "property": "surface energy and band edges", "of": {"face": "(1 0 -1)", "terminations": ["ZrN2, with Zr3O2N2 at 0.24 Å beneath it as cut", "ZrN2, with ZrN at 0.20 Å and Zr at 0.31 Å beneath it as cut"]}, "method": {"name": "r²SCAN on a slab", "program": "dft"}, "notes": ["The cut breaks 11.0 Zr–N (2.11 to 2.27 Å) and 5.5 Zr–O (2.15 to 2.36 Å) bonds per nm², for the two new faces together.", "The slab's two sides differ, so its energy and stress are their means, and any pair of numbers is in the order of the terminations.", "The slab is bare and stoichiometric. A learned potential (PET-OMat) chose its cut.", "The remaining notes are on the crystal's structure and ground state.", "The gap in r²SCAN is typically 20 to 30% too narrow, by our tests."], "caution": "Some of these results are doubtful; see the notes after them.", "structure": {"cell": {"a": 8.772, "b": 8.777, "c": 8.796, "alpha": 109.43, "beta": 109.42, "gamma": 109.43}, "sites": [["Zr", "1a", 0, 0, 0], ["Zr", "1a", 0.0034, 0.5009, 0.4927], ["Zr", "1a", 0.0417, 0.7843, 0.3204], ["Zr", "1a", 0.2204, 0.7494, 0.0427], ["Zr", "1a", 0.2468, 0.0384, 0.7793], ["Zr", "1a", 0.255, 0.5306, 0.274], ["Zr", "1a", 0.2833, 0.3145, 0.5337], ["Zr", "1a", 0.4686, 0.2919, 0.2493], ["Zr", "1a", 0.5011, 0.0689, 0.5691], ["Zr", "1a", 0.5083, 0.5642, 0.0707], ["Zr", "1a", 0.5472, 0.7828, 0.8189], ["Zr", "1a", 0.7258, 0.2554, 0.0321], ["Zr", "1a", 0.7561, 0.5425, 0.7958], ["Zr", "1a", 0.7682, 0.0334, 0.2855], ["Zr", "1a", 0.7939, 0.8163, 0.5347], ["Zr", "1a", 0.9738, 0.2852, 0.7532], ["O", "1a", 0.2691, 0.9977, 0.0209], ["O", "1a", 0.2881, 0.5862, 0.5601], ["O", "1a", 0.4779, 0.9811, 0.7651], ["O", "1a", 0.4828, 0.814, 0.0487], ["O", "1a", 0.5336, 0.2929, 0.51], ["O", "1a", 0.7093, 0.0237, 0.5082], ["O", "1a", 0.7205, 0.2746, 0.3046], ["O", "1a", 0.9924, 0.5461, 0.7497], ["N", "1a", 0.0186, 0.7618, 0.5628], ["N", "1a", 0.0258, 0.2645, 0.5219], ["N", "1a", 0.0286, 0.0806, 0.7959], ["N", "1a", 0.2144, 0.2612, 0.255], ["N", "1a", 0.222, 0.4937, 0.0114], ["N", "1a", 0.2513, 0.0718, 0.5507], ["N", "1a", 0.3071, 0.8094, 0.3191], ["N", "1a", 0.4964, 0.303, 0.0142], ["N", "1a", 0.5145, 0.5245, 0.8152], ["N", "1a", 0.528, 0.5654, 0.3303], ["N", "1a", 0.7394, 0.7598, 0.7379], ["N", "1a", 0.7636, 0.3014, 0.8239], ["N", "1a", 0.7889, 0.7995, 0.2727], ["N", "1a", 0.7944, 0.0447, 0.0563], ["N", "1a", 0.9824, 0.4986, 0.2432], ["N", "1a", 0.984, 0.7709, 0.0531]], "relaxed_in": "r²SCAN", "starting_structure": "a calculated one from the Materials Project", "slab": {"atoms": 120, "thickness_A": 21.5, "surface_cell": {"a": 8.78, "b": 8.8, "gamma": 70.5}}}, "values": {"mean_surface_energy_J_per_m2": null, "ionisation_energy_eV": null, "electron_affinity_eV": null}, "ground_state": {"method": "r²SCAN", "program": "dft", "energy_above_hull_meV_per_atom": 0, "magnetic_order": "none"}, "notes_on_the_results": {"notes": ["As cut, the slab has an electric field inside, from a polar cut or from charge that passes between its sides, and it wasn't relaxed. Another termination of this face needn't have one. Such a field tilts a slab's levels, and makes its energy depend on its thickness. So its figures are unreliable, and none is given as a value."], "on_the_method": {"known_error": "None applies, since it gives no value."}}, "run_times": {"this_property": ["The learned potential PET-OMat, first guess at the structure, which DFT may not use (40 atoms): 12 s on 4 vCPUs (AMD EPYC).", "The learned potential PET-OMat, screening and relaxations of candidate slabs, 7 runs: from 86 s (at most 128 atoms, 1 face) to 6.5 min (at most 128 atoms, 12 faces) on 16 vCPUs, summing to 19 min.", "r²SCAN single point, 27 runs: from 10 s (40 atoms, 36 k-points) to 13 min (120 atoms, 49 k-points, cell with vacuum) on 16 vCPUs, summing to 97 min.", "r²SCAN single point with band energies, 2 runs (40 atoms, bands at 1 k-point): 14 s (18 k-points) and 23 s (3×3×3 k-mesh) on 16 vCPUs (Intel Xeon).", "HSE06 single point with band energies (40 atoms, 3×3×3 k-mesh, bands at 2 k-points): 69 s on 32 vCPUs (AMD EPYC).", "Together these used 32 vCPU-hours.", "These runs were for 10 cuts of its faces together."]}}